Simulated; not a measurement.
{"formula": "Mg3Pt4Cu", "space_group": "P4/mmm", "property": "optical response and colour of a metal", "method": {"name": "r²SCAN", "program": "dft", "known_error": "In our tests on 21 metals, its reflectance near 633 nm missed the measured one by 4 percentage points in the median, but by 19 to 28 in copper, TiN and AuAl₂, and in an earlier test by 38 in VN."}, "notes": ["The spectrum is that of independent particles, without local fields or spin–orbit coupling. The free electrons' damping isn't calculated, but taken as 0.1 eV. The transitions between bands are smeared by 0.1 eV, and their lifetimes, which would smooth peaks and dips, are left out.", "A reflectance is a flat surface's at normal incidence, and the colour is that of its mirror reflection in daylight. They and ε are means over polarisations. The film is free-standing and has that mean ε, and the sunlight is AM1.5G. The sphere is far smaller than the wavelength, and a value for a range is a mean over photon energy.", "The lowest plasmon is taken as the first energy at which ε₁ rises through zero with an ε₂ under 2, or under 5 if that zero is sharp."], "values": {"unscreened_plasma_energy_of_free_electrons_eV": 6.17, "least_unscreened_plasma_energy_over_polarisations_eV": 6.04, "polarisation_of_plasmon_and_onset": "none, as they are those of the mean ε", "lowest_plasmon_eV": null, "interband_onset_eV": null, "reflectance_percent": {"450 nm": 56, "550 nm": 58, "633 nm": 58, "650 nm": 58}, "permittivity_at_633_nm": {"ε1": -4.5, "ε2": 18}, "interband_ε2": {"0.5 eV": 98, "0.75 eV": 37, "1 eV": 19, "1.25 eV": 15, "1.5 eV": 15, "2 eV": 17, "3 eV": 11, "5 eV": 6.3}, "plasmonic_quality_−ε1/ε2_at_633_nm": 0.25, "colour_CIELAB": {"L*": 81, "a*": -1, "b*": 1, "C*": 1}, "sunlight_absorbed_by_an_opaque_piece_percent": 33, "daylight_through_a_10_nm_film_percent": 25, "width_of_hyperbolic_range_eV": 0.0, "absorption_of_a_small_sphere_in_water_um2_per_um3": {"400 to 700 nm": 18, "700 to 1350 nm": 5.8}, "mean_interband_ε2_from_800_to_2500_nm": 32}, "structure": {"cell": {"a": 4.088, "c": 7.125}, "sites": [["Mg", "1a", 0, 0, 0], ["Mg", "1b", 0, 0, 0.5], ["Mg", "1c", 0.5, 0.5, 0], ["Pt", "4i", 0, 0.5, 0.2547], ["Cu", "1d", 0.5, 0.5, 0.5]], "relaxed_in": "r²SCAN", "starting_structure": "a calculated one from the Alexandria database"}, "ground_state": {"method": "r²SCAN", "program": "dft", "energy_above_hull_meV_per_atom": 10, "magnetic_order": "none"}, "notes_on_the_results": {"notes": ["The free electrons' plasma energy is 6.17 eV (6.2 across c and 6.0 along c). The mean ε₁ first rises through zero at 7.86 eV, but with an ε₂ of 2.8 that is too damped to count as a plasmon. With such a loss a zero counts only if its width is under a fifth of its energy, and this one's width is 5.84 eV. The mean ε has no plasmon up to 24 eV.", "The mean ε₂ of the transitions between bands is already over 1 at 0.3 eV, the lowest energy that is looked at, so no onset is given.", "At 633 nm, depending on the polarisation, it reflects 56% across c and 60% along c, a contrast of 4 points.", "The absorption of a small sphere of it in water has no strong, clear peak between 0.5 and 5 eV, but rises to 72 μm² per μm³ by 5 eV. The sphere's plasmon needs ε₁ near −3.5 and a small ε₂.", "From 7.43 eV to 8 eV, the highest that is looked at, ε₁ is negative for one polarisation and positive for another. But to count as hyperbolic it has to be larger in size than ε₂ in both, and no such range is 0.05 eV wide. Within that stretch it comes nearest at 7.75 eV, where ε is −0.30 + 2.9i across c and 0.30 + 2.9i along c.", "The remaining notes are on the crystal's structure and ground state.", "The crystal's relaxation began in space group Pmma with 16 atoms in the primitive cell, and ended within 0.03 Å of the higher symmetry of space group P4/mmm."]}, "run_times": {"this_property": ["r²SCAN single point with independent-particle optics (8 atoms, 486 k-points, 119 bands, k·p interpolation between the k-points): 2.5 min on 4 vCPUs (Intel Xeon)."]}}